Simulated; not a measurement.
{"material": "amorphous Si₅₃Ca₄₇ oxynitride with 16% N", "nominal_atomic_percent": {"Ca": 19.45, "N": 9.38, "O": 49.24, "Si": 21.93}, "how_its_cells_were_made": "The learned potential PET-MAD-S 1.6 cooled 6 melts of about 103 atoms (starting temperature 3800 to 4300 K) at 83 to 95 K/ps, with its pressure corrected to DFT's, to 45% of their starting temperature, and then to 300 K in a few ps. VASP, in r²SCAN+rVV10 without spin, then relaxed each glass's atoms and volume at 0 K. Springs kept the hot anions from pairing. So fast a quench leaves more disorder than a real glass has, and the composition may really crystallise or unmix.", "cell": "Number 2 of 6. One cell's values scatter about the glass's.", "atoms_in_the_cell": {"Ca": 20, "N": 10, "O": 51, "Si": 23}, "structure": {"method": "A learned potential's quench, last relaxed in r²SCAN+rVV10 by our DFT code.", "cubic_cell_side_angstrom": 11.121, "positions_angstrom": {"Ca": [[8.11, 0.6, 2.84], [6.78, 3.07, 7.58], [5.0, 10.81, 5.6], [1.2, 1.59, 4.79], [4.2, 10.94, 9.03], [9.47, 7.3, 2.05], [0.65, 9.4, 6.77], [6.97, 9.69, 0.41], [9.39, 0.87, 6.11], [1.74, 4.21, 2.43], [8.97, 7.68, 9.23], [5.05, 2.72, 3.65], [0.96, 6.55, 7.96], [9.85, 0.86, 10.2], [10.67, 3.75, 8.26], [0.97, 9.28, 10.35], [8.48, 6.27, 5.79], [4.15, 5.04, 0.35], [3.31, 7.35, 4.45], [2.24, 3.07, 9.85]], "N": [[4.98, 8.92, 7.11], [3.69, 9.85, 3.89], [0.57, 7.25, 0.58], [4.38, 3.75, 6.64], [4.33, 6.13, 7.13], [10.38, 0.22, 3.28], [7.44, 6.93, 3.64], [5.93, 5.77, 1.59], [4.9, 5.57, 4.3], [9.57, 3.14, 10.72]], "O": [[8.18, 9.46, 2.74], [7.91, 0.81, 0.54], [0.04, 10.95, 0.56], [3.35, 7.74, 9.04], [7.11, 10.38, 7.23], [9.85, 9.88, 5.53], [8.38, 9.95, 9.58], [1.14, 9.91, 4.46], [5.14, 1.25, 7.22], [8.94, 3.0, 2.33], [2.04, 4.6, 8.03], [1.8, 4.76, 0.17], [7.8, 7.66, 0.36], [10.54, 2.84, 6.15], [1.93, 10.59, 8.64], [10.58, 8.32, 3.49], [3.35, 1.32, 10.63], [0.93, 3.92, 4.41], [4.2, 4.25, 9.37], [5.82, 0.43, 3.52], [1.95, 9.05, 1.97], [10.74, 5.47, 6.39], [6.76, 4.9, 6.23], [0.59, 0.52, 6.67], [7.66, 7.75, 7.29], [6.94, 4.18, 3.46], [6.69, 9.11, 5.07], [3.32, 7.41, 0.45], [2.32, 6.43, 2.65], [10.86, 5.58, 9.71], [3.51, 2.7, 1.9], [0.51, 1.76, 9.05], [5.6, 1.99, 0.75], [10.98, 8.39, 8.63], [7.8, 5.35, 10.69], [3.53, 1.64, 5.16], [8.53, 4.26, 8.42], [5.53, 6.75, 10.33], [5.78, 9.03, 2.52], [4.28, 11.07, 1.5], [8.5, 1.16, 8.23], [1.79, 0.45, 2.58], [9.41, 4.52, 4.42], [2.43, 7.91, 6.61], [6.37, 0.48, 9.64], [4.94, 9.33, 10.47], [0.18, 2.29, 1.6], [10.65, 4.88, 1.34], [7.01, 2.95, 9.99], [2.69, 1.83, 7.7], [8.02, 2.13, 4.65]], "Si": [[10.79, 4.22, 5.35], [7.61, 11.0, 8.64], [2.19, 10.08, 3.22], [4.04, 1.48, 0.94], [10.05, 3.33, 1.17], [8.31, 3.98, 9.99], [1.37, 0.86, 8.03], [3.84, 7.74, 7.43], [10.56, 9.8, 4.08], [1.98, 7.48, 1.48], [4.33, 7.88, 10.37], [0.42, 5.66, 0.05], [6.27, 5.74, 3.24], [6.77, 6.39, 0.3], [6.63, 8.84, 6.74], [6.77, 1.59, 10.84], [0.23, 0.62, 1.95], [4.88, 10.38, 2.84], [7.09, 8.57, 3.52], [5.2, 5.18, 5.93], [8.34, 3.46, 3.8], [3.66, 4.73, 7.92], [3.92, 2.14, 6.65]]}}, "density": {"method": "The volume that VASP's r²SCAN+rVV10 gave after the learned potential's quench.", "known_error": "It was 4% from the measured density (root mean square) in 45 oxide glasses and dense films.", "g_per_cm3": 2.9}, "thermal_conductivity": {"method": "Calculated by the harmonic theory of Allen and Feldman, in r²SCAN+rVV10 without spin, by our plane-wave PAW DFT code. That relaxed the cell's atoms again at its volume, to 0.003 eV/Å, and found its force constants by perturbation theory, at 500 eV and Γ. They were interpolated to 4×4×4 wavevectors, with the long-ranged forces of the Born charges. A mode's diffusivity sums its couplings to the others by the heat flux, and we gave that sum's delta function a Gaussian's standard deviation of 1.2 meV, which is four spacings of the lower half of the modes. The modes have Bose–Einstein statistics, and the structure is frozen at every temperature. Anharmonicity, the long free paths of sound waves, any electrons' heat and a film's interfaces are left out.", "known_error": "It usually reads low, and it failed its check on films. For about 55 bulk oxide glasses at room temperature, it gave a median 0.8 of the measured value, and 0.65 to 1.1 for eight in ten. About a quarter of those were measured as diffusivities, which we multiplied by our own heat capacities. For 19 oxide and nitride films the median was 0.8 too, but that range was 0.5 to 1.6, and it predicted the changes between one laboratory's films no better than assuming none. In–Zn and In–Ga–Zn oxides read 0.45 to 0.75, and no oxide of Hf or Zr could be checked. Other temperatures are nearly unchecked, and the cold values can be much lower still, as Si₃N₄'s was at 100 K.", "at_300_k_w_per_m_k": 0.923, "along_x_y_and_z_at_300_k_w_per_m_k": [0.826, 0.97, 0.972], "by_temperature_w_per_m_k": {"100 K": 0.487, "150 K": 0.669, "200 K": 0.786, "250 K": 0.866, "300 K": 0.923, "400 K": 0.997, "500 K": 1.04, "600 K": 1.07}}, "dielectric_response": {"method": "Perturbation theory in r²SCAN+rVV10 by our DFT code, on a shifted 2×2×2 mesh, with the ions' part from the harmonic modes at Γ. One soft mode can dominate that part in a cell.", "known_error": "These weren't themselves checked against measurements. In 356 oxide cells both constants were a median 2% above those of a method in VASP, whose static constant erred by about 25% against measured oxides. That one was 1.6 to 1.8 times too high for five of nine films with much La or Zr, and only 0.4 to 0.6 of the four highest measured constants, those of Nb₂O₅, SrTa₂O₆, LaLuO₃ and a bismuth borate.", "electronic_dielectric_constant": 2.94, "static_dielectric_constant": 9.44, "mean_born_charges_e": {"Ca": 2.36, "N": -2.19, "O": -1.88, "Si": 3.07}}, "run_times": ["r²SCAN+rVV10 relaxation, perturbation theory with a field and Allen–Feldman sums in our DFT code (104 atoms): 540 s on 16 vCPUs (AMD EPYC)."]}